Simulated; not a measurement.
{"formula": "LaCo3Ga2", "space_group": "P6/mmm", "property": "relaxed structure and formation energy", "method": {"name": "r²SCAN", "program": "dft", "known_error": "On magnetic metals in our tests, it missed measured formation enthalpies by 0.08 eV per atom and volumes by 2% on average. Its competing phases and elements may have used any of our builds. Put on one zero, their energies agreed within 0.13 meV per atom in nine of ten, but about one magnetic run in fifty ended in another state."}, "notes": ["A learned potential took the relaxation's first steps, and DFT finished it. No distortion of lower symmetry was looked for, except any that an order of spins or orbitals brings, so the crystal may be unstable against one.", "The hull is built from a list of measured and predicted phases of these elements, in the same method. Most of those were relaxed by a learned potential and then loosely by DFT, which in a few left the potential's cell as it was.", "In our tests the cohesive energies of 22 transition metals missed by 0.4 eV per atom on average, and a compound carries its elements' errors in proportion.", "The states at the Fermi level are averaged over about 0.1 eV.", "A crystal with this formula and space group has been made, but this one began from another, predicted structure, and needn't have the same arrangement of atoms.", "The formation energy is relative to double hcp La, ferromagnetic fcc Co (lower in r²SCAN than its usual form) and α-Ga.", "r²SCAN puts the magnetic metals Cr, Fe and Co too low in energy beside many of their compounds, so one that has been made can seem unstable, most of all where that element is among its competing phases. In our tests, the formation energies of CoSb, Co₂P, Zr₂Co, HfCo₂, FeGe, FeSi and Cr₃Si lay about 0.1 to 0.2 eV per atom above measured ones, but those of Pt's alloys with Cr or Fe (CrPt₃, FePt, FePt₃ and Fe₃Pt) lay about as far below.", "r²SCAN can give a metal moments that are too large, or that the real one lacks, and can choose the wrong order."], "values": {"formation_energy_eV_per_atom": -0.234, "energy_above_hull_meV_per_atom": 176, "cohesive_energy_eV_per_atom": 4.2, "band_gap_eV": 0.0, "states_at_fermi_level_per_eV_per_atom": 0.52, "unenhanced_sommerfeld_coefficient_mJ_per_K2_per_mol_of_atoms": 1.21, "density_g_per_cm3": 7.97, "volume_Å3_per_atom": 15.81, "magnetic_order": "antiferromagnetic", "kind_of_order_is_decided_in_this_method": true, "net_moment_μB_per_formula_unit": 0.0, "dimensions_of_bonding": 3, "is_polar": false, "nearest_neighbours_Å": {"Co–Ga": 2.45, "La–Ga": 3.11}, "neighbours": {"La": "6 Ga at 3.11 Å, 12 Co at 3.29 Å and 2 La at 3.79 Å", "Co": "4 Ga at 2.45 Å, 4 Co at 2.69 Å and 4 La at 3.29 Å [icosahedron]", "Ga": "6 Co at 2.45 Å, 3 La at 3.11 Å and 3 Ga at 3.11 Å"}, "lowest_mixture_of_other_formulas": [{"formula": "LaGa2", "space_group": "P6/mmm", "share_of_atoms": 0.5, "formation_energy_eV_per_atom": -0.819, "structure_is_from": "the Materials Project"}, {"formula": "Co", "share_of_atoms": 0.5}], "energy_above_that_mixture_meV_per_atom": 176}, "structure": {"cell": {"a": 5.379, "c": 3.786}, "sites": [["La", "1a", 0, 0, 0], ["Co", "3g", 0.5, 0, 0.5], ["Ga", "2c", "1/3", "2/3", 0]], "relaxed_in": "r²SCAN", "before_relaxation": {"source": "a calculated one from the Alexandria database", "space_group": "P6/mmm", "cell": {"a": 5.376, "c": 3.741}, "sites": [["La", "1a", 0, 0, 0], ["Co", "3g", 0.5, 0, 0.5], ["Ga", "2c", "1/3", "2/3", 0]]}}, "notes_on_the_results": {"notes": ["Another structure of this formula, one built by analogy with a form of CeCo₃Ga₂, in space group P-62m, lies 29 meV per atom below the crystal. That structure has a formation energy of −0.263 eV per atom and 16.0 Å³ per atom, and is listed with 18 atoms in its primitive cell. On its own mesh of k-points, that structure's gap is zero in r²SCAN.", "The relaxed crystal is itself among the listed phases."]}, "run_times": {"relaxation_and_ground_state": ["The learned potential PET-OMat, first guess at the structure, which DFT may not use (6 atoms): 7 s on 4 vCPUs (AMD EPYC).", "r²SCAN single point, 7 runs: from 7 s (6 atoms, 640 k-points, light settings) to 45 s (6 atoms, 640 k-points, spin-polarised, light settings) on 4 vCPUs (Intel Xeon), summing to 2.2 min.", "r²SCAN single point, 7 runs (12 atoms, spin-polarised): from 10 s (567 k-points) to 33 s (384 k-points, light settings) on 16 vCPUs, summing to 2.0 min.", "r²SCAN relaxation (6 atoms, 490 k-points, spin-polarised, 6 steps): 27 s on 4 vCPUs (Intel Xeon).", "r²SCAN relaxation, 4 runs (spin-polarised): from 8 s (12 atoms, 245 k-points, 5 steps) to 32 s (12 atoms, 245 k-points, 6 steps) on 16 vCPUs, summing to 70 s.", "r²SCAN single point with band energies (12 atoms, 567 k-points, bands at 109 k-points, spin-polarised): 13 s on 16 vCPUs (AMD EPYC).", "Together these used 65 vCPU-minutes."]}}